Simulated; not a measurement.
{"formula": "FeWO4", "space_group": "P2/c", "property": "the paramagnet's gap, local moments and mass enhancement, from its d electrons' repulsion", "method": {"name": "DFT+DMFT, starting from the crystal as relaxed in r²SCAN+U (U = 2.5 eV on Fe and 3 eV on W)", "program": "w2dynamics 1.1.5; Quantum ESPRESSO 7.5; TRIQS 4.0.2", "settings": {"double_counting": "following", "bands": "pbesol", "kelvin": 600, "anion_u": true}, "run_in": "PBEsol+DMFT at 600 K", "by_quantity": ["band gap: PBEsol+DMFT at 600 K, paramagnetic"], "in_general": "Dynamical mean-field theory solves open d shells' density–density repulsion by quantum Monte Carlo, without magnetic order, spin–orbit coupling or correlations between atoms. It starts from DFT, with a fixed U lowering anions' p levels. U is from linear response (±0.5 eV), and J 70% of the atom's. Gaps are mostly within 1 eV of measurement (Fe₂O₃'s is nearly doubled), γ within about threefold. Some Mott insulators stay metallic. This calculation starts from PBEsol's bands. In our tests its gaps on r²SCAN's and PBEsol's bands differed by up to about 0.8 eV, either way. On r²SCAN's its γ was lower in 9 of 10 metals, typically by 15%, and so further below measurement in 8. On r²SCAN's bands over a third of the high-spin oxides of Mn, Fe and Co didn't settle, and so got no values. On PBEsol's, the fluoride MnF₂'s gap is 2 to 4 eV too narrow. Quantum ESPRESSO gives the bands and U. TRIQS gives the orbitals and lattice sums, and w2dynamics the Monte Carlo, which TRIQS repeats. Our own scripts run the loop, fit the self-energy, and derive gaps, masses and γ.", "caveats": ["A broad band may give none, though it holds many states. The gap is found from a self-energy that is continued from imaginary frequencies, so gaps that differ by under about 0.4 eV may differ only by noise.", "Hund's coupling, the double counting and the use of a U on anions were chosen here to suit measured gaps, masses and heat capacities, perhaps including this crystal's."]}, "values": {"paramagnet's_state_by_DMFT_(insulator_semimetal_bad_metal_damped_metal_or_Fermi_liquid)": "insulator", "paramagnet's_gap_by_DMFT_in_eV": 1.7, "magnetic_ions'_share_of_the_states_at_the_poorer_edge_of_the_gap_by_DMFT_taken_as_0_if_there_is_no_gap_or_a_wide_band_sets_it_in_%": 7, "mass_enhancement_by_DMFT": null, "electronic_heat_capacity_coefficient_γ_by_DMFT_per_formula_unit_in_mJ/(mol_K²)": null, "paramagnet's_largest_lasting_local_moment_along_one_axis_by_DMFT_in_μB": 3.8, "largest_instantaneous_local_moment_along_one_axis_by_DMFT_in_μB": 3.85}, "structure": {"cell": {"a": 4.763, "b": 5.686, "c": 4.995, "beta": 90.16}, "sites": [["Fe", "2e", 0, 0.1719, 0.25], ["W", "2f", 0.5, 0.68, 0.25], ["O", "4g", 0.2456, 0.1247, 0.6069], ["O", "4g", 0.2888, 0.3911, 0.0652]], "relaxed_in": "r²SCAN+U (U = 2.5 eV on Fe and 3 eV on W)", "starting_structure": "a measured one from the Crystallography Open Database"}, "notes_on_the_results": {"notes": ["DFT+DMFT of the paramagnet at 600 K, by w2dynamics and TRIQS on Quantum ESPRESSO's PBEsol bands without spin. The p levels are lowered by a fixed U, from linear response in other compounds: 8 eV on O. The d shells have U from linear response and J at 70% of the free atom's: 7.1 and 0.82 eV for Fe. The 5d shells of W were left as bands.", "The paramagnet is an insulator, with a gap of 1.7 eV, where the bands have none. In their nearest 0.5 eV, the main bodies of states are 93% Fe d on the filled side and 7% Fe d on the empty one.", "Fe's d shell holds 6.09 electrons with its share of the bonds (6.31 in the bands), and that number fluctuates by ±0.41. Electrons in each orbital, lowest level first: t₂g 1.52; t₂g 1.29; t₂g 1.18; eg 1.04; eg 1.05.", "Fe's moment is 3.85 μB at any instant, as a root mean square along one axis, and 3.83 μB of that lasts rather than being screened. Its d states peak at about −2.4, −0.9 and +3.3 eV from the middle of the gap. Peaks that lie over 1 eV away are rough, and may merge. A broad band may give none, though it holds many states. The gap is found from a self-energy that is continued from imaginary frequencies, so gaps that differ by under about 0.4 eV may differ only by noise."]}, "run_times": {"this_calculation": ["Quantum ESPRESSO, DFPT@PBEsol linear-response Hubbard U with its ground state (12 atoms, 1 perturbed atom, coarse k- and q-meshes): 16 min on 16 vCPUs (AMD EPYC)."]}}